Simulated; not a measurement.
{"formula": "Li4FeNbO6", "space_group": "C2", "property": "effective masses", "method": {"name": "r²SCAN+U without spin–orbit coupling or phonons, as the bare bands' conductivity masses, averaged over each edge's carriers at 300 K", "program": "The DFT code and BoltzTraP2 26.3.1"}, "notes": ["A carrier's mass is the harmonic mean over directions.", "The distance to the next band is the least at one k-point, among the states within 0.1 eV of the edge.", "The masses are averaged over magnetic domains.", "The moments are held in their order, which a real crystal may have lost at 300 K. Another order, even of nearly the same energy, can halve or double a heavy mass.", "These masses can depend strongly on the U, and with the same U two codes differed by a quarter in one of our tests. Real carriers in such a crystal may hop as small polarons, which are left out.", "The remaining notes are on the crystal's structure and ground state.", "In our tests on oxides, the gap in r²SCAN with a U missed measured ones by 0.5 eV on average, and was about as often too wide as too narrow.", "r²SCAN+U can choose the wrong magnetic order, or give one to a crystal that really has none."], "caution": "Some of these results are doubtful; see the notes after them.", "values": {"electron_mass_mₑ": 14, "electron_masses_by_direction_mₑ": {"along b": 9.3, "along a": 17, "normal to the ab plane": 21}, "electron_density_of_states_mass_mₑ": 11, "effective_density_of_conduction_states_at_300_K_per_cm3": 9.2e+20, "distance_to_the_next_conduction_band_of_its_spin_eV": 0.02, "hole_mass_mₑ": 4.6, "hole_masses_by_direction_mₑ": {"along b": 4.0, "at 11° from [101]": 4.0, "at 11° from [10−1]": 6.4}, "hole_density_of_states_mass_mₑ": 6.5, "effective_density_of_valence_states_at_300_K_per_cm3": 4.1e+20, "distance_to_the_next_valence_band_of_its_spin_eV": 0.03}, "structure": {"cell": {"a": 5.153, "b": 8.897, "c": 5.128, "beta": 109.81}, "sites": [["Li", "2a", 0, 0, 0], ["Li", "2a", 0, 0.3173, 0], ["Li", "2a", 0, 0.6701, 0], ["Li", "2b", 0, 0.1605, 0.5], ["Fe", "2b", 0, 0.8288, 0.5], ["Nb", "2b", 0, 0.494, 0.5], ["O", "4c", 0.2257, 0.6587, 0.7358], ["O", "4c", 0.2424, 0.4867, 0.2703], ["O", "4c", 0.2501, 0.8386, 0.2673]], "relaxed_in": "r²SCAN+U (U = 2.5 eV on Fe)", "starting_structure": "a calculated one from the Open Quantum Materials Database"}, "ground_state": {"method": "r²SCAN+U", "program": "dft", "energy_above_hull_meV_per_atom": 27, "magnetic_order": "antiferromagnetic"}, "notes_on_the_results": {"notes": ["The magnetic cell is twice as large as the crystal's primitive cell. That folds the bands, so the next band can be the same one, brought from another wavevector."], "on_the_method": {"known_error": "We have no test on magnets or on bands as narrow as its electrons' and holes', whose masses depend strongly on the functional and the U, and whose real carriers often hop as small polarons."}}, "run_times": {"this_property": ["r²SCAN+U single point with band energies, 5 runs (24 atoms, 180 k-points, spin-polarised): from 26 s (bands at 1 k-point) to 2.2 min (bands at 320 k-points) on 16 vCPUs, summing to 8.0 min.", "BoltzTraP2, band interpolation and Boltzmann transport (24 atoms, 10 bands, 380 irreducible k-points): 6 s on 4 vCPUs (Intel Xeon).", "Together these used 2.1 vCPU-hours."]}}